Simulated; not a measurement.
{"material": "amorphous Si₇₅Ca₂₅ oxide", "nominal_atomic_percent": {"Ca": 9.09, "O": 63.64, "Si": 27.27}, "how_its_cells_were_made": "The learned potential PET-MAD-S 1.6 cooled 6 melts of about 99 atoms (starting temperature 4000 to 4400 K) at 88 to 98 K/ps, with its pressure corrected to DFT's, to 45% of their starting temperature, and then to 300 K in a few ps. VASP, in r²SCAN+rVV10 without spin, then relaxed each glass's atoms and volume at 0 K. Springs kept the hot anions from pairing. So fast a quench leaves more disorder than a real glass has, and the composition may really crystallise or unmix.", "cell": "Number 1 of 6. One cell's values scatter about the glass's.", "atoms_in_the_cell": {"Ca": 9, "O": 63, "Si": 27}, "structure": {"method": "A learned potential's quench, last relaxed in r²SCAN+rVV10 by our DFT code.", "cubic_cell_side_angstrom": 11.13, "positions_angstrom": {"Ca": [[7.05, 8.45, 9.52], [7.44, 5.77, 1.36], [0.34, 5.47, 1.8], [7.7, 1.42, 11.08], [4.7, 0.46, 9.25], [2.07, 2.66, 7.41], [7.36, 9.05, 2.39], [5.76, 9.27, 6.24], [3.46, 6.65, 0.79]], "O": [[0.67, 10.5, 10.25], [10.59, 5.16, 9.32], [4.99, 0.19, 6.88], [1.0, 3.38, 10.29], [5.74, 8.78, 4.1], [8.37, 5.55, 7.99], [1.96, 5.05, 8.54], [3.58, 8.5, 2.54], [5.28, 2.92, 2.31], [5.81, 4.24, 8.84], [2.26, 10.29, 4.09], [11.01, 8.33, 0.35], [2.9, 7.6, 8.2], [10.67, 3.19, 2.2], [2.45, 8.59, 10.62], [7.89, 10.6, 6.6], [3.8, 3.88, 4.3], [8.63, 2.07, 3.49], [4.6, 2.88, 7.0], [4.37, 6.47, 4.12], [8.73, 10.58, 4.01], [10.1, 0.64, 1.92], [10.2, 0.55, 5.91], [9.35, 7.5, 9.55], [7.08, 0.06, 9.11], [1.03, 8.01, 5.82], [10.49, 6.93, 7.35], [3.28, 3.13, 0.56], [4.8, 9.17, 9.37], [1.58, 9.87, 1.58], [6.94, 1.87, 7.02], [11.04, 2.98, 6.91], [0.87, 1.33, 3.55], [8.28, 8.58, 0.4], [6.44, 4.89, 6.36], [5.53, 1.91, 4.76], [9.6, 6.21, 0.76], [4.15, 5.99, 9.77], [9.78, 9.01, 5.83], [5.65, 7.23, 1.89], [2.58, 10.17, 8.49], [8.19, 3.35, 1.16], [2.62, 5.4, 2.4], [2.43, 1.3, 5.74], [3.43, 1.38, 3.28], [6.72, 6.39, 10.32], [0.61, 0.83, 8.03], [8.8, 4.72, 3.32], [5.53, 1.85, 10.96], [7.56, 0.16, 1.82], [9.19, 1.29, 8.16], [4.08, 5.42, 7.2], [1.99, 5.77, 4.89], [8.38, 7.24, 3.06], [10.68, 6.27, 4.16], [8.41, 6.27, 5.5], [5.45, 4.5, 0.34], [1.46, 5.88, 11.01], [0.15, 9.38, 7.96], [1.25, 7.9, 3.28], [1.25, 1.55, 0.9], [6.75, 7.5, 7.25], [2.76, 1.57, 9.64]], "Si": [[1.1, 9.33, 0.14], [10.92, 8.36, 6.78], [2.11, 2.33, 10.88], [0.95, 4.93, 9.85], [10.5, 1.55, 7.19], [9.69, 6.24, 8.57], [1.01, 10.56, 8.67], [2.24, 0.81, 4.27], [9.54, 7.65, 0.07], [3.26, 8.85, 9.19], [4.88, 2.99, 0.74], [3.23, 6.04, 8.41], [5.64, 5.29, 10.05], [3.22, 5.34, 3.88], [9.19, 10.49, 5.58], [5.28, 4.33, 7.3], [9.01, 3.33, 2.52], [8.71, 0.59, 2.81], [7.74, 0.67, 7.78], [0.23, 1.67, 2.13], [4.91, 7.73, 3.23], [9.03, 6.2, 4.03], [0.95, 6.97, 4.59], [2.17, 9.2, 2.93], [4.49, 2.53, 3.67], [7.45, 6.13, 6.77], [5.46, 1.61, 6.34]]}}, "density": {"method": "The volume that VASP's r²SCAN+rVV10 gave after the learned potential's quench.", "known_error": "It was 4% from the measured density (root mean square) in 45 oxide glasses and dense films.", "g_per_cm3": 2.56}, "thermal_conductivity": {"method": "Calculated by the harmonic theory of Allen and Feldman, in r²SCAN+rVV10 without spin, by our plane-wave PAW DFT code. That relaxed the cell's atoms again at its volume, to 0.003 eV/Å, and found its force constants by perturbation theory, at 500 eV and Γ. They were interpolated to 4×4×4 wavevectors, with the long-ranged forces of the Born charges. A mode's diffusivity sums its couplings to the others by the heat flux, and we gave that sum's delta function a Gaussian's standard deviation of 1.4 meV, which is four spacings of the lower half of the modes. The modes have Bose–Einstein statistics, and the structure is frozen at every temperature. Anharmonicity, the long free paths of sound waves, any electrons' heat and a film's interfaces are left out.", "known_error": "It usually reads low, and it failed its check on films. For about 55 bulk oxide glasses at room temperature, it gave a median 0.8 of the measured value, and 0.65 to 1.1 for eight in ten. About a quarter of those were measured as diffusivities, which we multiplied by our own heat capacities. For 19 oxide and nitride films the median was 0.8 too, but that range was 0.5 to 1.6, and it predicted the changes between one laboratory's films no better than assuming none. In–Zn and In–Ga–Zn oxides read 0.45 to 0.75, and no oxide of Hf or Zr could be checked. Other temperatures are nearly unchecked, and the cold values can be much lower still, as Si₃N₄'s was at 100 K.", "at_300_k_w_per_m_k": 0.826, "along_x_y_and_z_at_300_k_w_per_m_k": [0.856, 0.812, 0.811], "by_temperature_w_per_m_k": {"100 K": 0.437, "150 K": 0.594, "200 K": 0.698, "250 K": 0.772, "300 K": 0.826, "400 K": 0.901, "500 K": 0.949, "600 K": 0.98}}, "dielectric_response": {"method": "Perturbation theory in r²SCAN+rVV10 by our DFT code, on a shifted 2×2×2 mesh, with the ions' part from the harmonic modes at Γ. One soft mode can dominate that part in a cell.", "known_error": "These weren't themselves checked against measurements. In 356 oxide cells both constants were a median 2% above those of a method in VASP, whose static constant erred by about 25% against measured oxides. That one was 1.6 to 1.8 times too high for five of nine films with much La or Zr, and only 0.4 to 0.6 of the four highest measured constants, those of Nb₂O₅, SrTa₂O₆, LaLuO₃ and a bismuth borate.", "electronic_dielectric_constant": 2.42, "static_dielectric_constant": 5.65, "mean_born_charges_e": {"Ca": 2.33, "O": -1.68, "Si": 3.15}}, "run_times": ["r²SCAN+rVV10 relaxation, perturbation theory with a field and Allen–Feldman sums in our DFT code (99 atoms): 413 s on 16 vCPUs (AMD EPYC)."]}